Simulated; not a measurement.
{"formula": "KGdW2O8", "space_group": "C2/c", "property": "infrared spectrum", "method": {"name": "r²SCAN, from the harmonic vibrations at Γ and the Born charges, with those charges from Berry phases, and with the electronic permittivity in HSE06", "program": "dft", "known_error": "In our tests of r²SCAN on 200 measured infrared and Raman lines of 41 crystals, half of the frequencies were within 1.6% and nine in ten within 7%, soft ones worst, but no intensity was compared with a measurement; none of those tests was on a magnet."}, "notes": ["In our tests HSE06's electronic permittivity was 5% below the measured one in MnO, and 7 to 25% below PBEsol+U's in four oxides.", "By symmetry, the optical modes are 17Ag + 19Bg, seen in Raman spectra alone; and 16Au + 17Bu, seen in infrared spectra alone.", "Only a few kinds of bond are examined in naming a mode's motion, so it may also stretch others.", "The lines are at their harmonic, transverse frequencies. Stability away from Γ wasn't calculated. Intensities are areas, averaged over directions and for a mole of the formula as it's written. A relative one has the largest as 100, and is null where symmetry forbids the line. Brackets give the direction of the field that is absorbed. Only the main shares of the kinetic energy are given.", "The values leave out spin–orbit coupling.", "The remaining notes are on the crystal's structure and ground state.", "In a wide-gap oxide of Ti, V, Nb, Ta, Mo or W, the gap in r²SCAN is typically 0 to 15% below the measured edge of absorption, by our tests.", "r²SCAN can choose the wrong magnetic order, or give one to a crystal that really has none."], "caution": "Some of these results are doubtful; see the notes after them.", "values": {"infrared_active_lines": 33, "strongest_line_cm-1": 603, "its_intensity_km_per_mol": 1935, "total_intensity_km_per_mol": 11392, "highest_polar_longitudinal_frequency_cm-1": 945, "lines": [{"frequency_cm-1": 77, "symmetry": "Bg", "relative_intensity": null, "raman_active": true, "kinetic_energy": "W 44%, Gd 40%"}, {"frequency_cm-1": 84, "symmetry": "Ag", "relative_intensity": null, "raman_active": true, "kinetic_energy": "W 77%", "motion": "turns W₂O₈ groups"}, {"frequency_cm-1": 92, "symmetry": "Bg", "relative_intensity": null, "raman_active": true, "kinetic_energy": "K 54%, Gd 30%"}, {"frequency_cm-1": 96, "symmetry": "Bu (⊥ b)", "relative_intensity": 2, "raman_active": false, "kinetic_energy": "W 47%, Gd 33%, O 17%", "motion": "shifts W₂O₈ groups"}, {"frequency_cm-1": 98, "symmetry": "Bg", "relative_intensity": null, "raman_active": true, "kinetic_energy": "W 38%, K 29%, Gd 25%"}, {"frequency_cm-1": 101, "symmetry": "Au (∥ b)", "relative_intensity": 0, "raman_active": false, "kinetic_energy": "K 40%, W 38%, Gd 16%"}, {"frequency_cm-1": 101, "symmetry": "Bu (⊥ b)", "relative_intensity": 1, "raman_active": false, "kinetic_energy": "K 84%"}, {"frequency_cm-1": 108, "symmetry": "Bu (⊥ b)", "relative_intensity": 2, "raman_active": false, "kinetic_energy": "K 54%, Gd 29%"}, {"frequency_cm-1": 109, "symmetry": "Ag", "relative_intensity": null, "raman_active": true, "kinetic_energy": "K 45%, W 26%, Gd 20%"}, {"frequency_cm-1": 115, "symmetry": "Au (∥ b)", "relative_intensity": 0, "raman_active": false, "kinetic_energy": "W 66%, O 18%", "motion": "shifts W₂O₈ groups"}, {"frequency_cm-1": 117, "symmetry": "Ag", "relative_intensity": null, "raman_active": true, "kinetic_energy": "K 43%, Gd 38%, W 16%"}, {"frequency_cm-1": 127, "symmetry": "Bg", "relative_intensity": null, "raman_active": true, "kinetic_energy": "Gd 53%, K 30%"}, {"frequency_cm-1": 132, "symmetry": "Bu (⊥ b)", "relative_intensity": 11, "raman_active": false, "kinetic_energy": "K 41%, Gd 33%, W 17%"}, {"frequency_cm-1": 138, "symmetry": "Bg", "relative_intensity": null, "raman_active": true, "kinetic_energy": "K 70%, W 16%"}, {"frequency_cm-1": 140, "symmetry": "Au (∥ b)", "relative_intensity": 8, "raman_active": false, "kinetic_energy": "K 39%, W 36%, O 15%"}, {"frequency_cm-1": 146, "symmetry": "Ag", "relative_intensity": null, "raman_active": true, "kinetic_energy": "W 63%, Gd 23%", "motion": "turns W₂O₈ groups"}, {"frequency_cm-1": 147, "symmetry": "Bu (⊥ b)", "relative_intensity": 2, "raman_active": false, "kinetic_energy": "O 89%", "motion": "bends W₂O₈ groups"}, {"frequency_cm-1": 162, "symmetry": "Bg", "relative_intensity": null, "raman_active": true, "kinetic_energy": "W 54%, Gd 28%, O 17%"}, {"frequency_cm-1": 169, "symmetry": "Au (∥ b)", "relative_intensity": 2, "raman_active": false, "kinetic_energy": "O 95%", "motion": "bends W₂O₈ groups"}, {"frequency_cm-1": 172, "symmetry": "Ag", "relative_intensity": null, "raman_active": true, "kinetic_energy": "O 85%", "motion": "turns W₂O₈ groups"}, {"frequency_cm-1": 184, "symmetry": "Bu (⊥ b)", "relative_intensity": 4, "raman_active": false, "kinetic_energy": "W 42%, Gd 40%"}, {"frequency_cm-1": 187, "symmetry": "Au (∥ b)", "relative_intensity": 13, "raman_active": false, "kinetic_energy": "Gd 42%, W 40%, O 18%"}, {"frequency_cm-1": 188, "symmetry": "Bg", "relative_intensity": null, "raman_active": true, "kinetic_energy": "O 91%", "motion": "bends W₂O₈ groups"}, {"frequency_cm-1": 204, "symmetry": "Ag", "relative_intensity": null, "raman_active": true, "kinetic_energy": "O 54%, W 30%"}, {"frequency_cm-1": 215, "symmetry": "Bg", "relative_intensity": null, "raman_active": true, "kinetic_energy": "O 52%, W 44%", "motion": "bends W₂O₈ groups"}, {"frequency_cm-1": 221, "symmetry": "Au (∥ b)", "relative_intensity": 0, "raman_active": false, "kinetic_energy": "O 96%", "motion": "bends W₂O₈ groups"}, {"frequency_cm-1": 232, "symmetry": "Ag", "relative_intensity": null, "raman_active": true, "kinetic_energy": "O 74%, W 26%", "motion": "bends W₂O₈ groups"}, {"frequency_cm-1": 252, "symmetry": "Bg", "relative_intensity": null, "raman_active": true, "kinetic_energy": "O 76%, W 18%"}, {"frequency_cm-1": 258, "symmetry": "Bu (⊥ b)", "relative_intensity": 32, "raman_active": false, "kinetic_energy": "O 89%", "motion": "bends W₂O₈ groups"}, {"frequency_cm-1": 268, "symmetry": "Ag", "relative_intensity": null, "raman_active": true, "kinetic_energy": "O 98%", "motion": "bends W₂O₈ groups"}, {"frequency_cm-1": 275, "symmetry": "Bg", "relative_intensity": null, "raman_active": true, "kinetic_energy": "O 73%, W 20%", "motion": "bends W₂O₈ groups"}, {"frequency_cm-1": 280, "symmetry": "Au (∥ b)", "relative_intensity": 2, "raman_active": false, "kinetic_energy": "O 92%", "motion": "bends W₂O₈ groups"}, {"frequency_cm-1": 290, "symmetry": "Bu (⊥ b)", "relative_intensity": 0, "raman_active": false, "kinetic_energy": "O 99%", "motion": "bends W₂O₈ groups"}, {"frequency_cm-1": 296, "symmetry": "Bg", "relative_intensity": null, "raman_active": true, "kinetic_energy": "O 89%", "motion": "bends W₂O₈ groups"}, {"frequency_cm-1": 303, "symmetry": "Bu (⊥ b)", "relative_intensity": 8, "raman_active": false, "kinetic_energy": "O 95%", "motion": "bends W₂O₈ groups"}, {"frequency_cm-1": 313, "symmetry": "Ag", "relative_intensity": null, "raman_active": true, "kinetic_energy": "O 88%", "motion": "bends W₂O₈ groups"}, {"frequency_cm-1": 322, "symmetry": "Au (∥ b)", "relative_intensity": 2, "raman_active": false, "kinetic_energy": "O 94%", "motion": "bends W₂O₈ groups"}, {"frequency_cm-1": 341, "symmetry": "Ag", "relative_intensity": null, "raman_active": true, "kinetic_energy": "O 94%", "motion": "bends W₂O₈ groups"}, {"frequency_cm-1": 342, "symmetry": "Bu (⊥ b)", "relative_intensity": 9, "raman_active": false, "kinetic_energy": "O 89%", "motion": "bends W₂O₈ groups"}, {"frequency_cm-1": 346, "symmetry": "Bg", "relative_intensity": null, "raman_active": true, "kinetic_energy": "O 95%", "motion": "bends W₂O₈ groups"}, {"frequency_cm-1": 360, "symmetry": "Au (∥ b)", "relative_intensity": 1, "raman_active": false, "kinetic_energy": "O 96%", "motion": "bends W₂O₈ groups"}, {"frequency_cm-1": 370, "symmetry": "Bg", "relative_intensity": null, "raman_active": true, "kinetic_energy": "O 95%", "motion": "bends W₂O₈ groups"}, {"frequency_cm-1": 371, "symmetry": "Bu (⊥ b)", "relative_intensity": 43, "raman_active": false, "kinetic_energy": "O 86%", "motion": "bends W₂O₈ groups"}, {"frequency_cm-1": 394, "symmetry": "Au (∥ b)", "relative_intensity": 0, "raman_active": false, "kinetic_energy": "O 93%", "motion": "bends W₂O₈ groups"}, {"frequency_cm-1": 400, "symmetry": "Ag", "relative_intensity": null, "raman_active": true, "kinetic_energy": "O 87%", "motion": "bends W₂O₈ groups"}, {"frequency_cm-1": 409, "symmetry": "Bg", "relative_intensity": null, "raman_active": true, "kinetic_energy": "O 95%", "motion": "bends W₂O₈ groups"}, {"frequency_cm-1": 410, "symmetry": "Bu (⊥ b)", "relative_intensity": 18, "raman_active": false, "kinetic_energy": "O 96%", "motion": "stretches W–O"}, {"frequency_cm-1": 425, "symmetry": "Bu (⊥ b)", "relative_intensity": 1, "raman_active": false, "kinetic_energy": "O 97%", "motion": "bends W₂O₈ groups"}, {"frequency_cm-1": 430, "symmetry": "Au (∥ b)", "relative_intensity": 0, "raman_active": false, "kinetic_energy": "O 98%", "motion": "bends W₂O₈ groups"}, {"frequency_cm-1": 439, "symmetry": "Ag", "relative_intensity": null, "raman_active": true, "kinetic_energy": "O 99%", "motion": "bends W₂O₈ groups"}, {"frequency_cm-1": 447, "symmetry": "Au (∥ b)", "relative_intensity": 32, "raman_active": false, "kinetic_energy": "O 86%", "motion": "stretches W–O"}, {"frequency_cm-1": 521, "symmetry": "Bg", "relative_intensity": null, "raman_active": true, "kinetic_energy": "O 100%", "motion": "stretches W–O antisymmetrically"}, {"frequency_cm-1": 525, "symmetry": "Ag", "relative_intensity": null, "raman_active": true, "kinetic_energy": "O 100%", "motion": "stretches W–O antisymmetrically"}, {"frequency_cm-1": 603, "symmetry": "Bu (⊥ b)", "relative_intensity": 100, "raman_active": false, "kinetic_energy": "O 91%", "motion": "stretches W–O"}, {"frequency_cm-1": 619, "symmetry": "Au (∥ b)", "relative_intensity": 56, "raman_active": false, "kinetic_energy": "O 90%", "motion": "stretches W–O"}, {"frequency_cm-1": 676, "symmetry": "Bg", "relative_intensity": null, "raman_active": true, "kinetic_energy": "O 97%", "motion": "stretches W–O"}, {"frequency_cm-1": 678, "symmetry": "Ag", "relative_intensity": null, "raman_active": true, "kinetic_energy": "O 97%", "motion": "stretches W–O"}, {"frequency_cm-1": 736, "symmetry": "Bu (⊥ b)", "relative_intensity": 49, "raman_active": false, "kinetic_energy": "O 94%", "motion": "stretches W–O antisymmetrically"}, {"frequency_cm-1": 748, "symmetry": "Ag", "relative_intensity": null, "raman_active": true, "kinetic_energy": "O 93%", "motion": "stretches W–O antisymmetrically"}, {"frequency_cm-1": 760, "symmetry": "Bg", "relative_intensity": null, "raman_active": true, "kinetic_energy": "O 92%", "motion": "stretches W–O antisymmetrically"}, {"frequency_cm-1": 765, "symmetry": "Bu (⊥ b)", "relative_intensity": 97, "raman_active": false, "kinetic_energy": "O 92%", "motion": "stretches W–O antisymmetrically"}, {"frequency_cm-1": 765, "symmetry": "Au (∥ b)", "relative_intensity": 37, "raman_active": false, "kinetic_energy": "O 94%", "motion": "stretches W–O antisymmetrically"}, {"frequency_cm-1": 766, "symmetry": "Ag", "relative_intensity": null, "raman_active": true, "kinetic_energy": "O 94%", "motion": "stretches W–O antisymmetrically"}, {"frequency_cm-1": 807, "symmetry": "Bg", "relative_intensity": null, "raman_active": true, "kinetic_energy": "O 91%", "motion": "stretches W–O antisymmetrically"}, {"frequency_cm-1": 831, "symmetry": "Au (∥ b)", "relative_intensity": 17, "raman_active": false, "kinetic_energy": "O 92%", "motion": "stretches W–O antisymmetrically"}, {"frequency_cm-1": 880, "symmetry": "Bu (⊥ b)", "relative_intensity": 28, "raman_active": false, "kinetic_energy": "O 99%", "motion": "stretches W–O"}, {"frequency_cm-1": 907, "symmetry": "Ag", "relative_intensity": null, "raman_active": true, "kinetic_energy": "O 97%", "motion": "stretches W–O"}, {"frequency_cm-1": 926, "symmetry": "Au (∥ b)", "relative_intensity": 8, "raman_active": false, "kinetic_energy": "O 98%", "motion": "stretches W–O"}, {"frequency_cm-1": 939, "symmetry": "Bg", "relative_intensity": null, "raman_active": true, "kinetic_energy": "O 97%", "motion": "stretches W–O symmetrically"}]}, "structure": {"cell": {"a": 10.718, "b": 10.46, "c": 7.593, "beta": 130.83}, "sites": [["K", "4e", 0, 0.2009, 0.25], ["Gd", "4e", 0, 0.7725, 0.25], ["W", "8f", 0.1954, 0.4993, 0.2361], ["O", "8f", 0.0241, 0.3928, 0.9729], ["O", "8f", 0.1274, 0.0796, 0.6875], ["O", "8f", 0.1904, 0.4256, 0.4428], ["O", "8f", 0.2277, 0.1568, 0.1293]], "relaxed_in": "r²SCAN", "starting_structure": "a measured one from the Crystallography Open Database"}, "ground_state": {"method": "r²SCAN", "program": "dft", "energy_above_hull_meV_per_atom": 0, "magnetic_order": "antiferromagnetic", "kind_of_order_is_decided_in_this_method": false}, "notes_on_the_results": {"notes": ["The second strongest line, at 765 cm⁻¹, is 97% as strong as the strongest, so a small error could make them change places.", "The Born charges, as means over directions and each element's atoms, are 1.25 for K, 4.78 for Gd, 5.72 for W and −2.18 for O. A line's dipole needn't follow from the mean Born charges, since their principal values run from −4.49 to −0.90 for O.", "The remaining notes are on the crystal's structure and ground state.", "The magnetic order is undecided, since the lowest states are too close to rank with confidence.", "The gap depends on the order: in r²SCAN and on the same k-points, another state, with a net moment of 7.0 μB per formula unit, has a gap that is 0.06 eV narrower."]}, "run_times": {"this_property": ["r²SCAN finite-difference Γ-point phonons with their ground state (24 atoms, 3×3×3 k-mesh, spin-polarised): 12 min on 16 vCPUs (AMD EPYC).", "r²SCAN single point with Berry-phase polarisation (24 atoms, 3×3×3 k-mesh, spin-polarised): 44 s on 4 vCPUs (AMD EPYC).", "r²SCAN single point with Berry-phase polarisation, 36 runs (24 atoms, 3×3×3 k-mesh, spin-polarised): 13 to 21 s each on 16 vCPUs (AMD EPYC), summing to 11 min.", "HSE06 single point (24 atoms, 2×2×2 k-mesh, spin-polarised): 27 s on 16 vCPUs (AMD EPYC).", "HSE06 DFPT permittivity and Born charges with their ground state (24 atoms, 2×2×2 k-mesh, further k-points of its own for the field's response, spin-polarised): 6.3 min on 16 vCPUs (AMD EPYC).", "Together these used 7.9 vCPU-hours."]}}